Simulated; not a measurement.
{"formula": "LiBiIn4S8", "space_group": "R3m", "property": "relaxed structure and formation energy", "method": {"name": "r²SCAN", "program": "dft", "known_error": "On compounds other than oxides and halides in our tests, it missed measured formation enthalpies by 0.06 eV per atom and volumes by 1.6% on average. Its competing phases and elements may have used any of our builds. Put on one zero, their energies agreed within 0.13 meV per atom in nine of ten, but about one magnetic run in fifty ended in another state."}, "notes": ["A learned potential took the relaxation's first steps, and DFT finished it. No distortion of lower symmetry was looked for, except any that an order of spins or orbitals brings, so the crystal may be unstable against one.", "The values with spin–orbit coupling rest on a further run, with no atom moved. All the others leave it out. In our tests on four compounds of Pb, formation energies lay 0.12 eV per atom below measured enthalpies on average without the coupling, and 0.03 below with it.", "The hull is built from a list of measured and predicted phases of these elements, in the same method. Most of those were relaxed by a learned potential and then loosely by DFT, which in a few left the potential's cell as it was.", "Without spin–orbit coupling, which lowers free atoms of Tl, Pb, Bi and Po, the cohesive energy is too high.", "A label such as In1 counts that element's sites, in the structure's order.", "Our list of phases has no other structure of this formula, so none was compared.", "Without spin–orbit coupling, the gap in r²SCAN of a compound of Pb, Bi or Po can be far wider than the real one, as it is in PbTe and Bi₂Te₃."], "caution": "Some of these results are doubtful; see the notes after them.", "structure": {"cell": {"a": 7.738, "c": 19.134}, "sites": [["Li", "3a", 0, 0, 0], ["Bi", "3a", 0, 0, 0.368], ["In", "3a", 0, 0, 0.7507], ["In", "9b", 0.1585, 0.8415, 0.209], ["S", "3a", 0, 0, 0.1308], ["S", "3a", 0, 0, 0.6167], ["S", "9b", 0.1606, 0.8394, 0.4662], ["S", "9b", 0.1705, 0.8295, 0.9509]], "relaxed_in": "r²SCAN", "before_relaxation": {"source": "a calculated one from the Alexandria database", "space_group": "R3m", "cell": {"a": 7.805, "c": 19.268}, "sites": [["Li", "3a", 0, 0, 0], ["Bi", "3a", 0, 0, 0.368], ["In", "3a", 0, 0, 0.7504], ["In", "9b", 0.1581, 0.8419, 0.209], ["S", "3a", 0, 0, 0.1307], ["S", "3a", 0, 0, 0.6158], ["S", "9b", 0.1599, 0.8401, 0.4656], ["S", "9b", 0.1704, 0.8296, 0.9508]]}}, "values": {"formation_energy_eV_per_atom": -0.794, "energy_above_hull_meV_per_atom": 26, "cohesive_energy_eV_per_atom": 3.44, "band_gap_eV": 0.37, "gap_is_direct": false, "least_direct_gap_eV": 1.16, "density_g_per_cm3": 4.68, "volume_Å3_per_atom": 23.62, "magnetic_order": "none", "formation_energy_with_spin_orbit_eV_per_atom": -0.767, "band_gap_with_spin_orbit_eV": 0.34, "least_direct_gap_with_spin_orbit_eV": 1.17, "dimensions_of_bonding": 3, "is_polar": true, "nearest_neighbours_Å": {"Li–S": 2.47, "In–S": 2.5, "Bi–S": 2.71}, "neighbours": {"Li": "4 S (3 at 2.47 and 1 at 2.50 Å) [LiS₄ tetrahedron]", "Bi": "6 S (3 at 2.71 and 3 at 2.86 Å) [BiS₆ octahedron, angles 81 to 95°]", "In1": "4 S (3 at 2.50 and 1 at 2.56 Å) [InS₄ tetrahedron]", "In2": "6 S at 2.59 to 2.74 Å [InS₆ octahedron, angles 83 to 94°]", "S1": "1 Li at 2.50 Å and 3 In at 2.60 Å", "S2": "4 In (1 at 2.56 and 3 at 2.74 Å)", "S3": "3 In (1 at 2.50 and 2 at 2.68 Å) and 1 Bi at 2.86 Å", "S4": "1 Li at 2.47 Å, 2 In at 2.59 Å and 1 Bi at 2.71 Å"}, "shortest_distances_of_other_pairs_Å": {"In–In": 3.68, "Bi–In": 3.71}, "lowest_mixture_of_other_formulas": [{"formula": "LiIn5S8", "space_group": "F-43m", "share_of_atoms": 0.75, "formation_energy_eV_per_atom": -0.883, "structure_is_from": "OQMD"}, {"formula": "Bi2S3", "space_group": "Pnma", "share_of_atoms": 0.179, "formation_energy_eV_per_atom": -0.427, "structure_is_from": "the Materials Project"}, {"formula": "LiInS2", "space_group": "Pna2_1", "share_of_atoms": 0.071, "formation_energy_eV_per_atom": -1.134, "structure_is_from": "the Materials Project"}], "energy_above_that_mixture_meV_per_atom": 26}, "notes_on_the_results": {"notes": ["With a gap as narrow as this crystal's, r²SCAN can put the wrong valley lowest, as it does in Ge.", "Through its 4 S, Li shares corners with 3 Bi and 9 In. Through its 6 S, Bi shares edges with 6 In, and corners with 3 Li and 3 In. Through its 4 S, In1 shares corners with 3 Bi and 9 In (In–S–In 121 to 123°). Through its 6 S, In2 shares edges with 2 Bi and 4 In, and corners with 3 Li and 3 In (In–S–In 121 to 123°).", "The formation energy is relative to bcc Li, rhombohedral Bi, tetragonal In and orthorhombic S₈.", "No moments survive from a start with parallel spins.", "The band gap is indirect, from a point near k = (0.19, 0.28, 1.39) to Γ. The least direct gap lies at Γ. Here k is in the reciprocal axes of the conventional cell."]}, "run_times": {"relaxation_and_ground_state": ["The learned potential PET-MAD, first guess at the structure, which DFT may not use (14 atoms): 11 s on 4 vCPUs (AMD EPYC).", "r²SCAN single point, 5 runs (14 atoms): from 9 s (50 k-points, light settings) to 32 s (5×5×5 k-mesh) on 4 vCPUs (Intel Xeon), summing to 84 s.", "r²SCAN relaxation (14 atoms, 4×4×4 k-mesh, 6 steps): 5 s on 16 vCPUs (AMD EPYC).", "r²SCAN single point with band energies (14 atoms, 4×4×4 k-mesh, bands at 61 k-points): 15 s on 16 vCPUs (Intel Xeon).", "r²SCAN single point with band energies (14 atoms, 4×4×4 k-mesh, bands at 14 k-points): 43 s on 4 vCPUs (Intel Xeon).", "r²SCAN+SOC single point with band energies (14 atoms, 50 k-points, bands at 9 k-points): 11 s on 16 vCPUs (Intel Xeon).", "Together these used 17 vCPU-minutes."]}}